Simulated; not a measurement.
{"material": "amorphous Y₀.₇Ga₀.₃O₁.₅ on Ge", "family": "amorphous insulators on silicon, germanium and other cubic channels", "design": {"channel": "Ge", "host": "Y", "guest": "Ga", "share": 0.3, "nitrogen": 0}, "what": "one cell of amorphous Y₀.₇Ga₀.₃O₁.₅", "formula": "Ga12Y28O60", "method": "Quenched from the melt with the learned potential PET-MAD, which also gave the vibrations, and relaxed with its cell in r²SCAN (our DFT code). The gap with vibrations is from one snapshot, so its difference from the gap at rest is noisy. A gap is at Γ. It passes over one filled level for every 20 anions, and up to as many empty ones that are spread over fewer than ten atoms. The optical permittivity is from r²SCAN in VASP.", "check_against_measurements": {"summary": "This method failed its check, against internal photoemission from one group on 12 channels and photoemission from seven groups on silicon. Between channels, a change in the insulator's conduction edge over the channel's valence edge was 0.68 eV off (root mean square), where 0.5 was allowed and predicting no change gives 0.70. A change of insulator was 0.69 eV off for electrons, against 0.64, and 0.87 for holes, against 0.92. Without silica, both were about twice as far off as predicting no change. Against internal photoemission, the conduction edges of insulators other than silica lay 0.5 eV too low on silicon, on average, and 0.5 eV too high on germanium. Barriers for holes were 0.7 eV too high on average, and Al₂O₃'s and HfO₂'s on silicon 0.9 to 2.3 eV too high. Nine of the alloy channels weren't compared, SiGe among them. The channel's gap, which the barrier for electrons subtracts, is unchecked, as are the density, the permittivity and the bonds.", "properties": {}}, "caveats": ["By our own rule, a cell is partly crystallised if its cations' strongest Bragg peak is over half a perfect crystal's. Glassy ones have 0.15 to 0.4 of it, and some lie between.", "The hybrid's gaps of these glasses can miss those of real films by about 2 eV either way. Silica's is 9.9 eV against a measured 8.9 (Afanas'ev and Stesmans, 2000)."], "quench_ps": 13.8, "partly_crystallised": false, "density_g_cm3": 4.898, "optical_permittivity_zz": 3.571, "gap_ev": {"r2scan": 3.697, "hse06": 4.748, "dielectric_dependent_pbe0": 5.756, "dielectric_dependent_pbe0_with_vibrations": 5.481}, "cations": {"Ga": {"anions_around": 4.167, "median_bond_angstrom": 1.852}, "Y": {"anions_around": 6.321, "median_bond_angstrom": 2.302}}, "largest_force_left_ev_angstrom": 0.032, "structure_from_learned_potential": {"lattice_angstrom": [[11.409, 0.0, 0.0], [0.0, 11.409, 0.0], [0.0, 0.0, 11.409]], "sites_fractional": [["O", 0.2838, 0.5067, 0.3901], ["Ga", 0.0104, 0.3149, 0.2976], ["Y", 0.3416, 0.6799, 0.4881], ["Ga", 0.6563, 0.6511, 0.9446], ["O", 0.6593, 0.7354, 0.3906], ["O", 0.2077, 0.9071, 0.9747], ["O", 0.2549, 0.0593, 0.5578], ["Ga", 0.0453, 0.9958, 0.2288], ["Ga", 0.6983, 0.1097, 0.8958], ["Y", 0.152, 0.0884, 0.9535], ["O", 0.0383, 0.8241, 0.6321], ["O", 0.2883, 0.1361, 0.0895], ["Y", 0.1287, 0.1647, 0.651], ["Y", 0.8812, 0.1617, 0.0931], ["O", 0.2375, 0.5603, 0.1166], ["O", 0.3758, 0.8243, 0.1303], ["O", 0.7084, 0.5698, 0.821], ["O", 0.7432, 0.1071, 0.2273], ["Y", 0.8715, 0.4166, 0.5422], ["O", 0.2084, 0.4366, 0.8911], ["Y", 0.9013, 0.9586, 0.6878], ["Ga", 0.5583, 0.458, 0.1331], ["O", 0.4883, 0.5371, 0.2595], ["O", 0.6051, 0.8041, 0.9181], ["O", 0.5471, 0.5933, 0.0446], ["Y", 0.4332, 0.1954, 0.9798], ["O", 0.1377, 0.3731, 0.2129], ["Y", 0.8604, 0.0813, 0.3969], ["O", 0.2912, 0.204, 0.8438], ["Y", 0.3914, 0.3715, 0.4983], ["O", 0.2854, 0.8271, 0.605], ["O", 0.5553, 0.136, 0.8373], ["Y", 0.8697, 0.2973, 0.8214], ["O", 0.7706, 0.8746, 0.5568], ["O", 0.4503, 0.4431, 0.8174], ["O", 0.9602, 0.4635, 0.8737], ["O", 0.0166, 0.2383, 0.9572], ["Y", 0.1431, 0.9194, 0.4829], ["O", 0.2426, 0.3485, 0.6403], ["O", 0.0261, 0.6884, 0.1824], ["O", 0.7412, 0.3388, 0.6779], ["Y", 0.0729, 0.4104, 0.025], ["Y", 0.5927, 0.9198, 0.4499], ["O", 0.6523, 0.3443, 0.1894], ["Y", 0.114, 0.5679, 0.3072], ["O", 0.0009, 0.0605, 0.5364], ["Ga", 0.3643, 0.9707, 0.6413], ["O", 0.9179, 0.3557, 0.1564], ["O", 0.9829, 0.5763, 0.6475], ["Ga", 0.7936, 0.4016, 0.2448], ["O", 0.323, 0.7146, 0.8965], ["O", 0.8494, 0.8375, 0.8236], ["Y", 0.5153, 0.7345, 0.219], ["O", 0.407, 0.2676, 0.3369], ["O", 0.4765, 0.2895, 0.6522], ["O", 0.0164, 0.4344, 0.4087], ["O", 0.9987, 0.1549, 0.2776], ["O", 0.4339, 0.8009, 0.3818], ["O", 0.5929, 0.3611, 0.463], ["Y", 0.5999, 0.2151, 0.3357], ["O", 0.5064, 0.0311, 0.0627], ["O", 0.7601, 0.5548, 0.2657], ["O", 0.9953, 0.3148, 0.6673], ["O", 0.7379, 0.5688, 0.5618], ["O", 0.8284, 0.304, 0.3768], ["Y", 0.6002, 0.4706, 0.6915], ["Y", 0.4236, 0.8746, 0.943], ["Y", 0.8461, 0.7388, 0.2358], ["Y", 0.1717, 0.7412, 0.0583], ["O", 0.0122, 0.0195, 0.0768], ["Ga", 0.6388, 1.0, 0.1579], ["Y", 0.3553, 0.0038, 0.2102], ["O", 0.5296, 0.0258, 0.2966], ["Ga", 0.356, 0.3236, 0.759], ["O", 0.079, 0.6996, 0.8907], ["Ga", 0.7585, 0.8542, 0.9543], ["O", 0.7505, 0.0045, 0.0091], ["O", 0.3411, 0.9581, 0.7968], ["Ga", 0.7723, 0.7218, 0.5086], ["Y", 0.1806, 0.8375, 0.7899], ["O", 0.7892, 0.1053, 0.7577], ["Y", 0.1082, 0.4573, 0.734], ["O", 0.6867, 0.1023, 0.4751], ["O", 0.1499, 0.7067, 0.4445], ["O", 0.0789, 0.0269, 0.7751], ["O", 0.4732, 0.5516, 0.5531], ["O", 0.435, 0.3741, 0.0671], ["O", 0.8009, 0.7043, 0.0166], ["Y", 0.3576, 0.5392, 0.9536], ["O", 0.6732, 0.843, 0.1783], ["O", 0.5125, 0.9992, 0.5989], ["O", 0.9088, 0.6872, 0.4267], ["Y", 0.6203, 0.1644, 0.6491], ["Y", 0.6159, 0.5392, 0.4075], ["Ga", 0.0206, 0.6918, 0.5424], ["O", 0.7589, 0.2415, 0.9657], ["Y", 0.3237, 0.3993, 0.227], ["O", 0.1846, 0.9568, 0.2952], ["O", 0.9258, 0.9186, 0.3081], ["Y", 0.9043, 0.6493, 0.8392]]}, "structure_after_r2scan": {"lattice_angstrom": [[11.469, -0.231, -0.274], [-0.231, 11.034, -0.298], [-0.274, -0.298, 11.502]], "sites_fractional": [["O", 0.29, 0.4881, 0.3868], ["Ga", 0.0226, 0.3104, 0.2976], ["Y", 0.3463, 0.6687, 0.4996], ["Ga", 0.6556, 0.6519, 0.9568], ["O", 0.6431, 0.7183, 0.3965], ["O", 0.2135, 0.9231, 0.9845], ["O", 0.2663, 0.0649, 0.5759], ["Ga", 0.0498, 0.0008, 0.2314], ["Ga", 0.6977, 0.1165, 0.8899], ["Y", 0.1456, 0.1067, 0.9647], ["O", 0.0423, 0.8272, 0.625], ["O", 0.2942, 0.1674, 0.0936], ["Y", 0.1379, 0.1729, 0.6642], ["Y", 0.8768, 0.1625, 0.0939], ["O", 0.2435, 0.5624, 0.1255], ["O", 0.3741, 0.8254, 0.1366], ["O", 0.7083, 0.5623, 0.8372], ["O", 0.7507, 0.0988, 0.2329], ["Y", 0.8756, 0.4231, 0.5485], ["O", 0.1987, 0.4397, 0.9069], ["Y", 0.9091, 0.9656, 0.6833], ["Ga", 0.5707, 0.4627, 0.1342], ["O", 0.4886, 0.5191, 0.2622], ["O", 0.6018, 0.8004, 0.9085], ["O", 0.5429, 0.6042, 0.0517], ["Y", 0.4344, 0.1888, 0.9645], ["O", 0.1397, 0.363, 0.2073], ["Y", 0.8601, 0.0405, 0.4005], ["O", 0.2842, 0.2118, 0.8335], ["Y", 0.3812, 0.3489, 0.4936], ["O", 0.29, 0.8251, 0.6185], ["O", 0.5582, 0.1482, 0.8288], ["Y", 0.873, 0.3, 0.823], ["O", 0.7881, 0.8859, 0.5264], ["O", 0.4428, 0.4716, 0.8121], ["O", 0.9604, 0.4755, 0.8731], ["O", 0.0098, 0.2483, 0.9678], ["Y", 0.1566, 0.919, 0.4856], ["O", 0.2407, 0.3623, 0.6422], ["O", 0.0222, 0.6418, 0.1574], ["O", 0.7451, 0.3466, 0.6767], ["Y", 0.0646, 0.4403, 0.0356], ["Y", 0.5884, 0.9143, 0.4539], ["O", 0.6423, 0.326, 0.1827], ["Y", 0.13, 0.557, 0.3025], ["O", 0.0114, 0.0555, 0.5355], ["Ga", 0.3752, 0.9751, 0.6601], ["O", 0.9156, 0.3545, 0.1742], ["O", 0.987, 0.5786, 0.644], ["Ga", 0.7839, 0.4072, 0.2333], ["O", 0.308, 0.7132, 0.9046], ["O", 0.8381, 0.8383, 0.7998], ["Y", 0.5074, 0.7258, 0.2315], ["O", 0.3987, 0.2301, 0.3238], ["O", 0.4719, 0.2913, 0.6597], ["O", 0.0218, 0.4262, 0.4139], ["O", 0.9884, 0.1494, 0.2961], ["O", 0.4261, 0.7932, 0.3949], ["O", 0.5696, 0.3336, 0.4766], ["Y", 0.6063, 0.2071, 0.3347], ["O", 0.5075, 0.0377, 0.0668], ["O", 0.729, 0.5563, 0.2041], ["O", 0.9999, 0.315, 0.6771], ["O", 0.7408, 0.5786, 0.5728], ["O", 0.7708, 0.3778, 0.387], ["Y", 0.5969, 0.4752, 0.6941], ["Y", 0.428, 0.8684, 0.956], ["Y", 0.8513, 0.7244, 0.2059], ["Y", 0.1775, 0.746, 0.0557], ["O", 0.0146, 0.0275, 0.0815], ["Ga", 0.6375, 0.9898, 0.16], ["Y", 0.3556, 0.0273, 0.2131], ["O", 0.5337, 0.01, 0.2965], ["Ga", 0.3569, 0.3348, 0.7574], ["O", 0.0728, 0.7115, 0.8842], ["Ga", 0.7564, 0.8612, 0.9291], ["O", 0.746, 0.0092, 0.0017], ["O", 0.3559, 0.9674, 0.8151], ["Ga", 0.7752, 0.7204, 0.4947], ["Y", 0.1811, 0.847, 0.7949], ["O", 0.7878, 0.1057, 0.7558], ["Y", 0.1118, 0.4717, 0.7465], ["O", 0.6963, 0.1026, 0.4742], ["O", 0.1527, 0.7007, 0.4451], ["O", 0.0801, 0.0319, 0.7833], ["O", 0.4791, 0.5416, 0.5505], ["O", 0.442, 0.374, 0.0534], ["O", 0.808, 0.7241, 0.0069], ["Y", 0.3587, 0.5393, 0.9657], ["O", 0.6691, 0.8312, 0.1821], ["O", 0.5173, 0.9974, 0.603], ["O", 0.9033, 0.67, 0.415], ["Y", 0.6237, 0.1758, 0.6408], ["Y", 0.6175, 0.5128, 0.4131], ["Ga", 0.0208, 0.6869, 0.5324], ["O", 0.7648, 0.2522, 0.9669], ["Y", 0.3296, 0.3663, 0.2092], ["O", 0.1905, 0.9679, 0.2985], ["O", 0.9391, 0.8972, 0.2916], ["Y", 0.8955, 0.651, 0.8251]]}, "run_times": ["r²SCAN and HSE06 on the channel's crystal in our DFT code (8 atoms): 44 s on 16 vCPUs (Intel Xeon).", "melt, quench and vibrations of the glass with PET-MAD, 6 runs (100 atoms): 1,458 to 2,044 s each on 4 vCPUs (AMD EPYC).", "r²SCAN relaxation of the glass in our DFT code, 6 runs (100 atoms): 153 to 437 s each on 16 vCPUs (AMD EPYC, Intel Xeon).", "levels of the glass in our DFT code, once with HSE06 and twice with dielectric-dependent PBE0, 6 runs (100 atoms): 248 to 917 s each on 16 vCPUs (AMD EPYC, Intel Xeon).", "melt and quench of the insulator on the channel with PET-MAD, 10 runs (229 atoms): 571 to 1,191 s each on 16 vCPUs (AMD EPYC, Intel Xeon).", "r²SCAN relaxation of the stack in our DFT code, 10 runs (229 atoms): 255 to 550 s each on 16 vCPUs (AMD EPYC, Intel Xeon)."]}